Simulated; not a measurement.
{"formula": "Pb2CoPaS5", "space_group": "Cmc2_1", "property": "orbital make-up of the electronic states", "method": {"name": "r²SCAN, with Löwdin's projections of the states", "program": "our DFT code", "known_error": "In our tests on 61 crystals, our DFT code and VASP agreed within 0.05 eV on a centre and 1 point on a share nine times in ten, but another choice of orbitals often changes a share by 10 to 60% of itself, and typically moves a centre by 0.1 eV, or by 0.3 for an early metal's d and 0.7 for a metal's p."}, "notes": ["Our DFT code projects the states on free atoms' orbitals, made orthogonal by Löwdin's method, and our own script averages over energy, so counts and shares are approximate.", "A shell's centre is the mean energy of the middle 80% of its filled states, over all its element's atoms, and its marks are the means around their 10% and 90% points. Its count includes its share of the bonds, so a formally empty shell has one too.", "Energies are from the valence-band top, and states are counted down to −12 eV, or −17 for Pb 6s, Pb 6p, Pa 6d and S 3p. A shell may have gaps between its marks, so its centre is a mean and needn't be a level. Weight in a distant band can pull a mark far out, and the centre too.", "In reality the 5f states of Pa are much changed by spin–orbit coupling and by correlation, which are left out, so their figures are only a rough guide.", "The shares of the highest filled and the lowest empty state are means over any states that are degenerate with them. Those within 0.3 eV can differ, since a flatter band nearby can outweigh that state.", "The rest of the states lies in shells that aren't named, such as most elements' outer s, or in no orbital, as between the atoms. Most metals' empty p shells aren't projected on, so their neighbours' counts and shares take in part of that weight.", "The d shell of Pa is wide enough to take in part of the neighbours' states, so its weight in the filled states can be too high.", "These states are calculated without spin–orbit coupling, which would split Pb 6p.", "The remaining notes are on the crystal's structure and ground state.", "Few compounds of Pa have been made, so a missing competing phase is likelier than usual.", "The ground state's band edges weren't searched for again with spin–orbit coupling, so its gap with that may be too wide. The ground state's two gaps alone don't show whether spin–orbit coupling has inverted the bands.", "r²SCAN's large moments can open a gap in a chalcogenide or pnictide of Fe, Co or Ni that is really a metal, as FeSe is, though a real gap may also be over twice as wide.", "r²SCAN can choose the wrong magnetic order, or give one to a crystal that really has none."], "structure": {"cell": {"a": 3.947, "b": 17.253, "c": 12.596}, "sites": [["Pb", "4a", 0, 0.1001, 0], ["Pb", "4a", 0, 0.1089, 0.3467], ["Co", "4a", 0, 0.4314, 0.2121], ["Pa", "4a", 0, 0.2008, 0.6357], ["S", "4a", 0, 0.0503, 0.6133], ["S", "4a", 0, 0.283, 0.9924], ["S", "4a", 0, 0.3061, 0.277], ["S", "4a", 0, 0.3565, 0.6563], ["S", "4a", 0, 0.4959, 0.3726]], "relaxed_in": "r²SCAN", "starting_structure": "a calculated one from the Alexandria database"}, "values": {"filled_shells": {"Pb 6s": {"electrons_per_atom": 1.9, "centre_eV": -7.91, "lower_mark_eV": -10.1, "upper_mark_eV": -2.5}, "Pb 6p": {"electrons_per_atom": 1.4, "centre_eV": null, "lower_mark_eV": null, "upper_mark_eV": -2.0}, "Co 3d": {"electrons_per_atom": 7.6, "centre_eV": -2.25, "lower_mark_eV": -4.4, "upper_mark_eV": -0.7}, "Pa 6d": {"electrons_per_atom": 2.8, "centre_eV": null, "lower_mark_eV": null, "upper_mark_eV": -2.0}, "Pa 5f": {"electrons_per_atom": 1.7, "centre_eV": -2.2, "lower_mark_eV": -4.0, "upper_mark_eV": -0.5}, "S 3p": {"electrons_per_atom": 4.5, "centre_eV": -3.38, "lower_mark_eV": -5.2, "upper_mark_eV": -1.7}}, "shares_within_0.3_eV_of_the_valence_band_top_percent": {"Co 3d": 50, "S 3p": 19, "Pa 5f": 18, "Pa 6d": 4, "Pb 6p": 3, "the rest": 5}, "shares_within_0.3_eV_of_the_conduction_band_bottom_percent": {"Pa 5f": 82, "Pb 6p": 5, "Co 3d": 4, "Pa 6d": 3, "S 3p": 3, "the rest": 2}, "shares_of_the_highest_filled_state_percent": {"Co 3d": 38, "S 3p": 26, "Pa 5f": 25, "Pa 6d": 4, "Pb 6p": 3, "the rest": 4}, "shares_of_the_lowest_empty_state_percent": {"Pa 5f": 84, "Pb 6p": 4, "Co 3d": 3, "Pa 6d": 3, "S 3p": 3, "the rest": 3}}, "ground_state": {"method": "r²SCAN", "program": "our DFT code", "energy_above_hull_meV_per_atom": 10, "magnetic_order": "antiferromagnetic"}, "notes_on_the_results": {"notes": ["Part of Pb 6p lies far down, among the s bands, which pull its lower mark down to −13.1 eV, and can pull its centre too, which comes out at −4.90 eV, so neither is given as a value.", "Part of Pa 6d lies far down, among the s bands, which pull its lower mark down to −13.4 eV, and can pull its centre too, which comes out at −5.47 eV, so neither is given as a value."]}, "run_times": {"this_property": ["Our DFT code, r²SCAN single point with density of states (36 atoms, 48 k-points, 280-point k-mesh for the density of states, spin-polarised): 24 min on 16 vCPUs (Intel Xeon)."]}}